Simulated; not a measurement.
{"formula": "Ga(SO4)F", "space_group": "C2/c", "property": "elastic stiffness", "method": {"name": "r²SCAN, from the stresses under strains of about 1% with the atoms relaxed, at 0 K", "program": "dft", "known_error": "In our tests of r²SCAN on semiconductors and insulators without moments, the bulk modulus was typically 6% from the measured one (167 crystals), and the shear modulus 4%, mostly too high (57)."}, "notes": ["The constants are the independent ones, in Voigt's notation, with x along a and y in the plane of a and b.", "The first three moduli are a polycrystal's, as Hill's means of Reuss's and Voigt's bounds, and they give the sound speeds and the Debye temperature. The hydrostatic bulk modulus is a single crystal's, in the limit of zero pressure. The minimum conductivity is Cahill's estimate of what vibrations alone would carry in the same solid fully disordered, at high temperature, and isn't the crystal's.", "An elastically stable crystal can still have unstable vibrations.", "The remaining notes are on the crystal's structure and ground state.", "The gap in r²SCAN is typically 20 to 30% too narrow, by our tests."], "structure": {"cell": {"a": 7.17, "b": 7.021, "c": 7.179, "beta": 119.77}, "sites": [["Ga", "4c", 0.25, 0.25, 0], ["S", "4e", 0, 0.1336, 0.25], ["O", "8f", 0.0986, 0.261, 0.1606], ["O", "8f", 0.1662, 0.0156, 0.4229], ["F", "4e", 0, 0.6639, 0.25]], "relaxed_in": "r²SCAN", "starting_structure": "a calculated one, made by putting other elements into a structure from the Materials Project or the Crystallography Open Database and relaxing it with the learned potential PET-OMat"}, "values": {"bulk_modulus_GPa": 79.9, "shear_modulus_GPa": 52.8, "young_modulus_GPa": 130, "poisson_ratio": 0.23, "elastically_stable": true, "elastic_constants_GPa": {"C11": 230, "C12": 46.7, "C13": 83.2, "C22": 84.5, "C23": 30.1, "C33": 184, "C44": 38.2, "C55": 81.9, "C66": 54.4, "C15": -36.5, "C25": 7.3, "C35": 11.2, "C46": 1.0}, "density_g_per_cm3": 3.91, "hydrostatic_bulk_modulus_GPa": 68.9, "bulk_modulus_bounds_GPa": [68.9, 91.0], "shear_modulus_bounds_GPa": [48.2, 57.5], "universal_anisotropy_index": 1.3, "bulk_over_shear_modulus": 1.51, "young_moduli_along_x_y_z_GPa": [155, 71.7, 145], "linear_compressibilities_along_x_y_z_per_TPa": [0.87, 10.2, 3.43], "longitudinal_sound_speed_km_per_s": 6.2, "transverse_sound_speed_km_per_s": 3.67, "mean_sound_speed_km_per_s": 4.07, "debye_temperature_K": 541, "minimum_lattice_thermal_conductivity_W_per_m_K": 1.5}, "ground_state": {"method": "r²SCAN", "program": "dft", "energy_above_hull_meV_per_atom": 0, "magnetic_order": "none"}, "run_times": {"this_property": ["r²SCAN relaxation in a fixed cell for the elastic constants, 9 runs (14 atoms, 128 k-points): from 7 s (2 steps) to 20 s (7 steps) on 16 vCPUs (AMD EPYC), summing to 2.2 min."]}}